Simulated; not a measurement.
{"formula": "Er3Pd20P6", "space_group": "Fm-3m", "property": "Bader charges", "method": {"name": "r²SCAN, with Bader's analysis of the density", "program": "our DFT code", "known_error": "In our tests on ten compounds of lanthanides with 4f in the core, our DFT code's charge on the lanthanide was 0.03 to 0.08 e higher than VASP's, and no other element's differed by more."}, "notes": ["Sites are numbered by element in the order of the structure's list, and are given only where an element's atoms differ by 0.05 e or more.", "A Bader charge is not an oxidation state: in a salt it's usually smaller, and in an alloy it also counts how the atoms share the space.", "Our own script averages the atoms' charges, and gives any maximum of the density on a bond between two like atoms of a non-metal or metalloid to those atoms.", "Electrons between the atoms, as in an electride, count as an atom's unless the density has a maximum there.", "The remaining notes are on the crystal's structure and ground state.", "Er is calculated as trivalent, with its 4f electrons held in the core, so their moment and levels are left out. Its PAW file is pslibrary's, regenerated with an added f projector that was set by agreement with VASP."], "values": {"mean_charges_e": {"Er": 1.76, "Pd": -0.24, "P": -0.08}, "charges_of_unlike_sites_e": {"Pd1": -0.15, "Pd2": -0.3}, "mean_basin_volumes_Å3": {"Er": 14.7, "Pd": 16.5, "P": 12.3}}, "structure": {"cell": {"a": 12.151}, "sites": [["Er", "4a", 0, 0, 0], ["Er", "8c", 0.25, 0.25, 0.25], ["Pd", "32f", 0.3838, 0.3838, 0.3838], ["Pd", "48h", 0, 0.1726, 0.1726], ["P", "24e", 0.2632, 0, 0]], "relaxed_in": "r²SCAN", "starting_structure": "a calculated one from the Materials Project"}, "ground_state": {"method": "r²SCAN", "program": "our DFT code", "energy_above_hull_meV_per_atom": 0, "magnetic_order_without_4f_moments": "none"}, "run_times": {"this_property": ["Our DFT code, r²SCAN single point with Bader charges (29 atoms, 6×6×6 k-mesh): 20 s on 16 vCPUs (AMD EPYC)."]}}